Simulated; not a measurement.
{"formula": "MgNi6ZnN2", "space_group": "Fm-3m", "property": "relaxed structure and formation energy", "method": {"name": "r²SCAN", "program": "dft", "known_error": "On compounds other than oxides and halides in our tests, it missed measured formation enthalpies by 0.06 eV per atom and volumes by 1.6% on average. Its competing phases and elements may have used any of our builds. Put on one zero, their energies agreed within 0.13 meV per atom in nine of ten, but about one magnetic run in fifty ended in another state."}, "notes": ["A learned potential took the relaxation's first steps, and DFT finished it. No distortion of lower symmetry was looked for, except any that an order of spins or orbitals brings, so the crystal may be unstable against one.", "The hull is built from a list of measured and predicted phases of these elements, in the same method. Most of those were relaxed by a learned potential and then loosely by DFT, which in a few left the potential's cell as it was.", "In our tests the cohesive energies of 22 transition metals missed by 0.4 eV per atom on average, and a compound carries its elements' errors in proportion.", "The states at the Fermi level are averaged over about 0.1 eV.", "Our list of phases has no other structure of this formula, so none was compared."], "structure": {"cell": {"a": 7.5}, "sites": [["Mg", "4a", 0, 0, 0], ["Ni", "24d", 0, 0.25, 0.25], ["Zn", "4b", 0.5, 0.5, 0.5], ["N", "8c", 0.25, 0.25, 0.25]], "relaxed_in": "r²SCAN", "before_relaxation": {"source": "a calculated one, made by putting other elements into a structure from the Materials Project or the Crystallography Open Database and relaxing it with the learned potential PET-OMat", "space_group": "Fm-3m", "cell": {"a": 7.56}, "sites": [["Mg", "4a", 0, 0, 0], ["Ni", "24d", 0, 0.25, 0.25], ["Zn", "4b", 0.5, 0.5, 0.5], ["N", "8c", 0.25, 0.25, 0.25]]}}, "values": {"formation_energy_eV_per_atom": -0.182, "energy_above_hull_meV_per_atom": 58, "cohesive_energy_eV_per_atom": 4.25, "band_gap_eV": 0.0, "states_at_fermi_level_per_eV_per_atom": 0.52, "unenhanced_sommerfeld_coefficient_mJ_per_K2_per_mol_of_atoms": 1.22, "density_g_per_cm3": 7.4, "volume_Å3_per_atom": 10.55, "magnetic_order": "none", "dimensions_of_bonding": 3, "is_polar": false, "nearest_neighbours_Å": {"Ni–N": 1.88, "Mg–Ni": 2.65, "Ni–Zn": 2.65}, "neighbours": {"Mg": "12 Ni at 2.65 Å [cuboctahedron]", "Ni": "2 N at 1.88 Å (180° apart), 2 Mg at 2.65 Å, 8 Ni at 2.65 Å and 2 Zn at 2.65 Å", "Zn": "12 Ni at 2.65 Å [cuboctahedron]", "N": "6 Ni at 1.88 Å [NNi₆ octahedron]"}, "shortest_distances_of_other_pairs_Å": {"Mg–Zn": 3.75}, "lowest_mixture_of_other_formulas": [{"formula": "Ni3ZnN", "space_group": "Pm-3m", "share_of_atoms": 0.5, "formation_energy_eV_per_atom": -0.171, "structure_is_from": "the Materials Project"}, {"formula": "Ni", "share_of_atoms": 0.3}, {"formula": "Mg3N2", "space_group": "Ia-3", "share_of_atoms": 0.167, "formation_energy_eV_per_atom": -0.922, "structure_is_from": "the Materials Project"}, {"formula": "N2", "space_group": "Pa-3", "share_of_atoms": 0.033, "formation_energy_eV_per_atom": -0.016, "structure_is_from": "the Materials Project"}], "energy_above_that_mixture_meV_per_atom": 58}, "notes_on_the_results": {"notes": ["The formation energy is relative to hcp Mg, ferromagnetic fcc Ni, hcp Zn and N₂ molecules.", "No lower state came from starting with parallel or opposed spins."]}, "run_times": {"relaxation_and_ground_state": ["r²SCAN single point, 9 runs (10 atoms): from 6 s (7×7×7 k-mesh, light settings) to 14 s (7×7×7 k-mesh, spin-polarised, light settings) on 4 vCPUs (AMD EPYC), summing to 83 s.", "r²SCAN single point, 3 runs (20 atoms, 216 k-points, spin-polarised, light settings): 12 to 15 s each on 16 vCPUs (AMD EPYC), summing to 41 s.", "r²SCAN relaxation (10 atoms, 7×7×7 k-mesh, 5 steps): 10 s on 4 vCPUs (AMD EPYC).", "r²SCAN single point with band energies (10 atoms, 432 k-points, bands at 83 k-points): 12 s on 4 vCPUs (AMD EPYC).", "Together these used 18 vCPU-minutes."]}}